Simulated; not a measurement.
{"formula": "SiC", "space_group": "P6_3mc", "property": "point defect", "of": {"defect": "Y on C's site", "site": ["C", "2a", 0, 0, 0.1874]}, "method": {"name": "DD-RSH-CAM supercell at one k-point, with the atoms relaxed from where r²SCAN left them after a search in PBEsol, and corrected for its size, with r²SCAN's changes of energy in a larger supercell of 184 atoms", "program": "VASP 6.6.1, with our DFT code for the band gap and the permittivities, and pydefect 0.10.1 for the correction", "known_error": "This sort of defect wasn't checked systematically, but donors' levels deeper than 0.1 eV were 0.4 eV from measured ones on average, and anion vacancies' 0.2 eV; those tests had no larger supercell and no relaxation in the hybrid. This method failed a later check on impurities of many sorts, though it would have passed without the cases in Ge. It missed 6 of 24 measured levels, and we allowed at most a fifth. With each missed one put at a band edge, it was off by 19% of the gap on average, and a guess of mid-gap by 28%. That leaves out 82 more, which it hadn't settled or hadn't been run for. Of the 17 in hosts other than Ge it missed 3, and was off by 14%, against that guess's 25%."}, "notes": ["VASP then relaxed the perfect cell and five of the defect's structures in DD-RSH-CAM, on the same lattice. The perfect cell's atoms hardly moved. The valence-band top is the perfect cell's highest level, moved by r²SCAN's step from its k-point to the true top, and the gap of 3.4 eV is DD-RSH-CAM's by our DFT code. DD-RSH-CAM's share of exact exchange falls from 100% at short range to 15% at long range, which is the inverse of the crystal's electronic permittivity, and is half way between at 0.3 Å.", "The remaining notes are on the crystal's structure and ground state.", "A crystal with this formula and space group has been made, but this one began from another, predicted structure, and needn't have the same arrangement of atoms.", "The gap in r²SCAN is typically 20 to 30% too narrow, by our tests."], "caution": "Some of these results are doubtful; see the notes after them.", "structure": {"cell": {"a": 3.078, "c": 10.076}, "sites": [["Si", "2a", 0, 0, 0], ["Si", "2b", "1/3", "2/3", 0.2501], ["C", "2a", 0, 0, 0.1874], ["C", "2b", "1/3", "2/3", 0.4381]], "relaxed_in": "r²SCAN", "starting_structure": "a calculated one from the Alexandria database"}, "values": {"host_band_gap_eV": 3.36, "stable_charges": [3, 2, 1, -1], "further_charges_may_be_stable": true, "transition_levels": [{"charges": "+3/+2", "above_valence_band_eV": 1.34, "below_conduction_band_eV": 2.01}, {"charges": "+2/+1", "above_valence_band_eV": 2.1, "below_conduction_band_eV": 1.26}, {"charges": "+1/-1", "above_valence_band_eV": 2.7, "below_conduction_band_eV": 0.66}]}, "ground_state": {"method": "r²SCAN", "program": "our DFT code", "energy_above_hull_meV_per_atom": 0, "magnetic_order": "none"}, "notes_on_the_results": {"notes": ["Charges from +3 to −1 were calculated, in a supercell of 96 atoms whose images lie 10.1 Å apart. There, at one mean-value k-point, away from Γ, VASP relaxed 39 defect structures with PBEsol, and then, with r²SCAN, the best at each charge that the defect held. A relaxation stops, often at its first step in the second functional, once it is predicted to gain under 4 meV more in the first or 8 meV in the second, and that gain is counted. One that runs out of steps may have up to 50 meV left. The size correction (after Kumagai and Oba) uses a static permittivity of 9.8 to 10.4 by axis. Each of two sites of C had its own search through the charges. The numbers here are for the site C1, on which the defect costs least in r²SCAN, to within 0.05 eV, at a charge of +1.", "With r²SCAN, VASP also relaxed the states that are stable or nearly so in a larger supercell, of 184 atoms whose images lie 13.0 Å apart, and corrected them likewise. That changed their energies by −0.09 eV at +3, −0.07 eV at +2, −0.04 eV at +1, −0.08 eV at 0 and −0.17 eV at −1. DD-RSH-CAM wasn't run in that cell, and its energies at those charges are given the same changes.", "As the Fermi level rises through the gap, the defect's charge goes from +3 to +2, then +1, then −1. (+3/+2) lies 1.34 eV above the valence-band top and 2.01 eV below the conduction-band bottom. (+2/+1) lies 2.10 eV above the valence-band top and 1.26 eV below the conduction-band bottom. (+1/−1) lies 2.70 eV above the valence-band top and 0.66 eV below the conduction-band bottom. It takes more than one electron at once, but there the charge 0 lies 0.03 eV higher, so near that a negative U isn't shown.", "Counting from the valence-band top, the study from r²SCAN's energies, in HSE06's gap of 3.1 eV, has (+3/+2) at 1.28 eV; (+2/+1) at 2.09 eV; (+1/−1) at 2.62 eV. That puts (+3/+2) 1.87 eV, (+2/+1) 1.05 eV and (+1/−1) 0.52 eV below HSE06's conduction-band bottom.", "At a charge of −1, it has 5 C at 2.41 to 2.82 Å and 5 Si at 2.52 to 2.76 Å, where C had 4 Si at 1.89 Å, and lies 0.9 Å off the site, and 2 Si atoms have moved 1.0 Å away from the defect's site. At a charge of +1, it has 5 Si at 2.36 to 2.81 Å and 4 C at 2.38 to 2.88 Å, where C had 4 Si at 1.89 Å and 1 C at 3.08 Å, and lies 0.9 Å off the site, and one Si atom has moved 1.2 Å away from the defect's site. At a charge of +2, with one unpaired electron and 72% of the atoms' spin on one Y and two Si, it has 6 Si at 2.36 to 2.87 Å and 4 C at 2.44 to 2.70 Å, where C had 4 Si at 1.89 Å, and lies 1.0 Å off the site, and one Si atom has moved 1.2 Å away from the defect's site. At a charge of +3, it has 6 Si at 2.35 to 2.86 Å and 4 C at 2.42 to 2.70 Å, where C had 4 Si at 1.89 Å, and lies 1.0 Å off the site, and one Si atom has moved 1.2 Å away from the defect's site.", "The defect's own relaxation in DD-RSH-CAM gained 0.01 eV at +3, 0.02 eV at +2, 0.01 eV at +1, 0.02 eV at 0 and 0.02 eV at −1.", "The following capture's numbers are only for information, and aren't settled, since one of its two states isn't counted as stable. At a charge of −1 the defect can capture a hole from the valence-band top, which frees 2.67 eV. The atoms then move, by 0.8 amu^½ Å in mass-weighted distance, and give 0.25 eV to phonons, so the emission peaks at 2.42 eV. Of that relaxation, 0.08 eV is the correction for the cell's size, mostly for the ions' polarisation beyond it. The motion and its forces are only those within the cell. By the forces that set off that motion, the phonons' mean energy is 78 meV, and so the Huang–Rhys factor is 3.2. That makes the band 0.33 eV wide at half its height in the cold, and 0.34 eV at 300 K. The two states' parabolas cross 5.9 eV up, which is the classical barrier to capture without light. Any error in DD-RSH-CAM's gap passes into these energies. This capture is at the level (0/−1), 2.67 eV above the valence-band top and 0.69 eV below the conduction-band bottom. That isn't among the levels above, since the state at a charge of 0 misses being stable by 0.03 eV where it comes nearest. In that state, with one unpaired electron and 50% of the atoms' spin on two Si, it has 5 C at 2.42 to 2.85 Å and 5 Si at 2.49 to 2.76 Å, where C had 4 Si at 1.89 Å, and lies 1.0 Å off the site, and 2 Si atoms have moved 1.0 Å away from the defect's site.", "The levels on the other site are only for information, and are from r²SCAN's energies in the first supercell, counted from HSE06's valence-band top. On C2 it costs 0.74 eV more in mid-gap, and has (+3/+2) at 1.05 eV; (+2/+1) at 1.78 eV; (+1/0) at 2.22 eV; (0/−1) at 2.38 eV.", "No charge more positive than +3 was calculated, though it may reach one, so a level may be missing. Only the nearest neighbours are listed, so longer bonds may be left out. An element's sites are numbered in the order in which the structure lists them.", "The functionals r²SCAN, HSE06 and DD-RSH-CAM agree that this defect can turn positive (a donor level) or negative (an acceptor level), and that it is stable at a charge of +3, +2, +1 and −1. A level counts here however deep it is, and needn't dope the crystal. Further charges may be stable in each. Of the levels that can be compared, (+2/+1) differs most: r²SCAN, HSE06 and DD-RSH-CAM put it 67%, 62% and 62% of the way up their gaps, and differ by 5% of the gap. These results aren't independent: each hybrid starts from r²SCAN's structures and spins and tries no other charge, and r²SCAN takes HSE06's band edges.", "Across a series of dopants on C's site in this crystal, r²SCAN, HSE06 and DD-RSH-CAM mostly agree on the trend of the levels that all three give as values. Among 26 dopants, 612 pairs of those levels have the same charges and lie at least 5% of the gap apart in some functional, and all three put 551 of these pairs in the same order. That leaves out any level that one of them doesn't settle, on which they may agree less. On whether a dopant can turn positive, negative, both or neither anywhere in the gap, they agree for 20 of the 24 whose stable charges all three give."]}, "run_times": {"this_property": ["Our DFT code, r²SCAN DFPT permittivity and Born charges with their ground state (8 atoms, 192 k-points, further k-points of its own for the field's response): 10 s on 4 vCPUs (AMD EPYC).", "Our DFT code, RPA@r²SCAN dielectric matrix at one q-point with its ground state (8 atoms, 9 k-points, 742 empty bands, 150 eV screening cutoff): 9 s on 4 vCPUs (AMD EPYC).", "Our DFT code, DD-RSH-CAM single point (8 atoms, 192 k-points): 10 s on 16 vCPUs (AMD EPYC).", "Our DFT code, DD-RSH-CAM's screened stand-in single point with band energies (8 atoms, 192 k-points, bands at 2 k-points): 21 s on 16 vCPUs (AMD EPYC).", "Our DFT code, r²SCAN single point (8 atoms, 192 k-points): 10 s on 4 vCPUs (Intel Xeon).", "Our DFT code, HSE06 single point with band energies (8 atoms, 192 k-points, bands at 2 k-points): 10 s on 16 vCPUs (Intel Xeon).", "Our DFT code, r²SCAN single point with band energies (8 atoms, 300 k-points, bands at 4 k-points): 7 s on 4 vCPUs (Intel Xeon).", "Our DFT code, r²SCAN DFPT Γ-point phonons, permittivity and Born charges with their ground state (8 atoms, 192 k-points, further k-points of its own for the field's response): 13 s on 16 vCPUs (Intel Xeon).", "pydefect, finite-size charge corrections, 56 runs: 1 to 4 s each on 4 vCPUs (AMD EPYC), summing to 2.3 min.", "Its runs, timed or not, include those on the perfect crystal, and the semilocal search for the defect's structures."]}}